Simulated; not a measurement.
{"formula": "TaF5", "space_group": "C2/c", "property": "effective masses", "method": {"name": "r²SCAN+rVV10 without spin–orbit coupling or phonons, as the bare bands' conductivity masses, averaged over each edge's carriers at 300 K", "program": "The DFT code and BoltzTraP2 26.3.1"}, "notes": ["A carrier's mass is the harmonic mean over directions.", "The distance to the next band is the least at one k-point, among the states within 0.1 eV of the edge.", "Spin–orbit coupling on its heavy atoms can change the masses markedly.", "Values are capped at 50 mₑ. A heavier mass is only rough, and the interpolation's noise can make it far too light.", "Coordinates of k are in the reciprocal axes of the conventional cell.", "The remaining notes are on the crystal's structure and ground state.", "The gap of a halide in r²SCAN+rVV10 is typically 25 to 35% too narrow, by our tests.", "With spin–orbit coupling a gap in r²SCAN+rVV10 is usually too narrow, so it needn't be nearer the real one than the gap without."], "caution": "Some of these results are doubtful; see the notes after them.", "values": {"electron_mass_mₑ": 3.6, "electron_masses_by_direction_mₑ": {"at 2° from c": 1.3, "at 2° from the normal to the bc plane": 26, "along b": "over 50"}, "electron_density_of_states_mass_mₑ": 8.5, "effective_density_of_conduction_states_at_300_K_per_cm3": 6.2e+20, "conduction_bottom_at": "zone-boundary point k = (1, 0, 0)", "distance_to_the_next_conduction_band_eV": 0.02, "hole_mass_mₑ": 21, "hole_masses_by_direction_mₑ": {"along b": 15, "at 12° from a": 19, "at 12° from the normal to the ab plane": 36}, "hole_density_of_states_mass_mₑ": 25, "effective_density_of_valence_states_at_300_K_per_cm3": 3.2e+21, "valence_top_at": "zone-boundary point k = (0.5, 0.5, 0)", "distance_to_the_next_valence_band_eV": 0.0}, "structure": {"cell": {"a": 9.442, "b": 4.904, "c": 7.615, "beta": 114.48}, "sites": [["Ta", "4a", 0, 0, 0], ["F", "4e", 0, 0.1404, 0.25], ["F", "8f", 0.0932, 0.3172, 0.962], ["F", "8f", 0.1956, 0.1541, 0.6389]], "relaxed_in": "r²SCAN+rVV10", "starting_structure": "a calculated one from the Materials Project"}, "ground_state": {"method": "r²SCAN+rVV10", "program": "dft", "energy_above_hull_meV_per_atom": 78, "magnetic_order": "none"}, "notes_on_the_results": {"notes": ["Electrons, whose edge lies at the zone-boundary point k = (1, 0, 0): 1.30 mₑ at 2° from c, 25.7 at 2° from the normal to the bc plane and 56 along b, with a harmonic mean of 3.64. Their density-of-states mass, with all bands and valleys, is 8.49 mₑ. At the edge's own wavevector, the next band lies 0.18 eV higher. Among the states within 0.1 eV of the edge, that vertical distance falls to about 0.02 eV.", "The remaining notes are on the crystal's structure and ground state.", "The crystal's relaxation moved far from the starting structure.", "The crystal lies 78 meV per atom above another structure of this formula, a measured one (COD 1528377) in space group C2/m."], "on_the_method": {"known_error": "We have no test on bands as narrow as its electrons' and holes', whose masses depend strongly on the functional, and whose real carriers often hop as small polarons."}}, "run_times": {"this_property": ["r²SCAN+rVV10 single point with band energies, 5 runs (12 atoms, 60 k-points): from 7 s (bands at 320 k-points) to 13 s (bands at 297 k-points) on 16 vCPUs, summing to 47 s.", "r²SCAN+rVV10 single point with band energies (12 atoms, 60 k-points, bands at 1 k-point): 10 s on 4 vCPUs (Intel Xeon).", "BoltzTraP2, band interpolation and Boltzmann transport (12 atoms, 12 bands, 556 irreducible k-points): 10 s on 4 vCPUs (AMD EPYC).", "Together these used 14 vCPU-minutes."]}}